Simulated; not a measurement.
{"formula": "ZnAl4As4Se", "space_group": "R3m", "property": "quasiparticle band gap", "method": {"name": "G₀W₀ from r²SCAN, without phonons or spin–orbit coupling, but for the values that name the coupling", "program": "dft", "known_error": "In our tests on 44 semiconductors without heavy atoms, none an oxide, G₀W₀ from r²SCAN missed the measured band gap by 0.15 eV on average, and was more often too wide."}, "notes": ["For the gap with spin–orbit coupling, each band edge is moved as the coupling moves it in r²SCAN.", "The DFT code gives the quasiparticle levels, and our own scripts extrapolate them in plane waves and k-points and interpolate them onto a denser mesh of k-points.", "Coordinates of k are in the reciprocal axes of the conventional cell."], "structure": {"cell": {"a": 4.014, "c": 49.143}, "sites": [["Zn", "3a", 0, 0, 0], ["Al", "3a", 0, 0, 0.1986], ["Al", "3a", 0, 0, 0.3984], ["Al", "3a", 0, 0, 0.5984], ["Al", "3a", 0, 0, 0.7985], ["As", "3a", 0, 0, 0.0488], ["As", "3a", 0, 0, 0.2489], ["As", "3a", 0, 0, 0.4488], ["As", "3a", 0, 0, 0.8488], ["Se", "3a", 0, 0, 0.6476]], "relaxed_in": "r²SCAN", "starting_structure": "a calculated one, made by putting other elements into a structure from the Materials Project or the Crystallography Open Database and relaxing it with the learned potential PET-OMat"}, "values": {"band_gap_eV": 2.47, "gap_type": "indirect", "valence_top_at": "Γ", "conduction_bottom_at": "zone-boundary point k = (0, 0.5, 1)", "least_direct_gap_eV": 2.71, "least_direct_gap_at": "Γ", "numerical_error_eV": 0.08, "quasiparticle_weight_at_valence_top": 0.78, "quasiparticle_weight_at_conduction_bottom": 0.8, "gap_between_the_same_states_in_r²SCAN_eV": 1.83, "gap_between_the_same_states_with_bare_exchange_eV": 7.2, "band_gap_with_spin_orbit_eV": 2.37, "least_direct_gap_with_spin_orbit_eV": 2.61}, "ground_state": {"method": "r²SCAN", "program": "dft", "energy_above_hull_meV_per_atom": 4, "band_gap_eV": 1.84, "magnetic_order": "none"}, "notes_on_the_results": {"notes": ["On 25 k-points, with the screening and the empty bands cut off at 100 eV, G₀W₀'s gap is an unconverged 2.23 eV. Extrapolating the mesh, from 16 and 25 points, changes that by −0.03 eV. Extrapolating the basis, by runs with harder PAW files and cutoffs of up to 260 eV on a coarser mesh, and by a remainder that is fitted to higher cutoffs in small cells, changes it by +0.27 eV. The numerical error is about ±0.08 eV, mostly from the basis."]}, "run_times": {"this_property": ["G₀W₀@r²SCAN quasiparticle energies with their ground state, 5 runs (10 atoms): from 9 s (4 k-points, 569 bands, 100 eV screening cutoff) to 38 s (25 k-points, 569 bands, 100 eV screening cutoff) on 4 vCPUs (AMD EPYC), summing to 2.1 min.", "G₀W₀@r²SCAN quasiparticle energies with their ground state (10 atoms, 4 k-points, 2,246 bands, 260 eV screening cutoff): 34 s on 16 vCPUs (AMD EPYC).", "r²SCAN single point with band energies (10 atoms, 49 k-points, bands at 2 k-points): 8 s on 4 vCPUs (AMD EPYC).", "r²SCAN+SOC single point with band energies (10 atoms, 49 k-points, with a search for the band edges over many further k-points): 10 s on 16 vCPUs (AMD EPYC).", "Together these used 21 vCPU-minutes."]}}